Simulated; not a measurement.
{"formula": "YSnF7", "space_group": "P2_1", "property": "Mössbauer parameters", "of": {"nucleus": "119Sn"}, "method": {"name": "r²SCAN", "program": "dft", "known_error": "In our tests its isomer shifts missed 27 measured ones by 0.12 mm/s on average, and its splittings were typically a quarter off, and too large for tin(II)."}, "notes": ["The parameters are for atoms at rest. Velocities are for the γ ray of 23.87 keV. The splitting has the sign of eQVzz, for the excited level's tabulated quadrupole moment Q of −132 mb (Stone, IAEA, INDC(NDS)-0833, 2021).", "The isomer shift is against CaSnO₃ or SnO₂, from the density at the nucleus by a straight line that is fitted to the measured shifts of 27 sites. How well it ranks similar crystals hasn't been tested.", "Spin–orbit coupling is left out, which can move the gradients at and beside Sn. In our tests it moved some heavy elements' by next to nothing, and Bi's in Bi₂Se₃ by over half.", "The remaining notes are on the crystal's structure and ground state.", "A real form can lie above another if it is made at high pressure or temperature. DFT can also misrank two forms, as r²SCAN puts rutile above anatase, and hcp Co above bcc.", "The gap of a halide in r²SCAN is typically 25 to 35% too narrow, by our tests."], "caution": "The crystal's structure or ground state is in some doubt; see the notes after the results.", "structure": {"cell": {"a": 5.962, "b": 5.681, "c": 8.134, "beta": 102.74}, "sites": [["Y", "2a", 0.1563, 0, 0.1884], ["Sn", "2a", 0.3123, -0.0084, 0.7258], ["F", "2a", 0.0553, 0.2149, 0.706], ["F", "2a", 0.0384, 0.2972, 0.0192], ["F", "2a", 0.1074, 0.7143, 0.708], ["F", "2a", 0.2666, 0.9982, 0.4797], ["F", "2a", 0.3691, 0.991, 0.973], ["F", "2a", 0.4546, 0.7439, 0.2591], ["F", "2a", 0.4339, 0.2673, 0.2674]], "relaxed_in": "r²SCAN", "starting_structure": "a measured one from the Crystallography Open Database"}, "values": {"sites": {"Sn": {"isomer_shift_mm_per_s": -0.4, "quadrupole_splitting_mm_per_s": 0.22, "Vzz_1e21_V_per_m2": -2.47, "asymmetry": 0.78, "Vzz_axis": "towards a neighbouring F"}}}, "ground_state": {"method": "r²SCAN", "program": "dft", "energy_above_hull_meV_per_atom": 8, "magnetic_order": "none"}, "notes_on_the_results": {"notes": ["By Löwdin's projections, Sn's valence shell holds 0.69 s and 1.18 p electrons, of which the p orbital along the axis of Vzz holds 0.39 electrons, and the two across it 0.39 each on average. These counts move charge from anions to cations, so they compare only between sites with like neighbours, and to about 0.03 electron. In our tests an imbalance of under 0.2 electron followed the gradient poorly. In a few test crystals an s electron was worth about +3.6 mm/s of shift, and a p electron −0.4.", "The remaining notes are on the crystal's structure and ground state.", "The crystal lies 8 meV per atom above another structure of this formula, one from the Materials Project in space group P2_1/c."]}, "run_times": {"this_property": ["r²SCAN single point with electric field gradients (18 atoms, 160 k-points): 11 s on 16 vCPUs (AMD EPYC).", "r²SCAN single point (18 atoms, 160 k-points): 16 s on 16 vCPUs (AMD EPYC).", "Together these used 7.2 vCPU-minutes."]}}